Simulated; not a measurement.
{"formula": "Ta7Co6", "space_group": "R-3m", "property": "a calculation that gave no result", "of": {"calculation": "a slab", "settings": {"faces": 3, "most_electrons": 2100, "hybrid_electrons": 1200, "states": true, "thickness": 12, "hybrid": false}, "face": "(0 1 -1 2)", "cut": "2 of 2"}, "method": {"name": "a slab, for the crystal as relaxed in r²SCAN", "program": "dft"}, "notes": ["The remaining notes are on the crystal's structure and ground state.", "r²SCAN puts the magnetic metals Cr, Fe and Co too low in energy beside many of their compounds, so one that has been made can seem unstable, most of all where that element is among its competing phases."], "caution": "The crystal's structure or ground state is in some doubt; see the notes after the results.", "structure": {"cell": {"a": 4.94, "c": 26.118}, "sites": [["Ta", "3a", 0, 0, 0], ["Ta", "6c", 0, 0, 0.1658], ["Ta", "6c", 0, 0, 0.346], ["Ta", "6c", 0, 0, 0.4501], ["Co", "18h", 0.1627, 0.8373, 0.7449]], "relaxed_in": "r²SCAN", "starting_structure": "a calculated one from the Materials Project"}, "ground_state": {"method": "r²SCAN", "program": "dft", "energy_above_hull_meV_per_atom": 51, "magnetic_order": "ferrimagnetic", "kind_of_order_is_decided_in_this_method": false}, "notes_on_the_results": {"notes": ["The slab of (0 1 -1 2) gave no values. A run needed more time or memory than it was given.", "The remaining notes are on the crystal's structure and ground state.", "The magnetic order is undecided, since the lowest states are too close to rank with confidence. DFT often gives a metal weak moments that the real one lacks, so this one's may not be real.", "In its magnetic order, a distortion strains the crystal by up to 0.6%, which is averaged out in the structure that is given."]}, "run_times": {"this_calculation": ["The learned potential PET-OMat, first guess at the structure, which DFT may not use (13 atoms): 10 s on 4 vCPUs (AMD EPYC).", "The learned potential PET-OMat, screening and relaxations of candidate slabs, 3 runs (at most 96 atoms): from 88 s (1 face) to 4.0 min (13 faces) on 16 vCPUs (AMD EPYC), summing to 7.6 min.", "r²SCAN relaxation in a fixed cell, with its SCF unconverged, 7 runs (spin-polarised, cell with vacuum): from 15 min (39 atoms, 32 k-points) to 7.7 h (78 atoms, 16 k-points) on 16 vCPUs (AMD EPYC), summing to 21 h.", "r²SCAN relaxation in a fixed cell (26 atoms, 64 k-points, spin-polarised, cell with vacuum, 5 steps): 52 min on 32 vCPUs (AMD EPYC).", "r²SCAN single point, 2 runs (spin-polarised): 1.9 min (13 atoms, 968 k-points) and 2.7 min (26 atoms, 121 k-points, cell with vacuum) on 16 vCPUs (AMD EPYC).", "r²SCAN relaxation in a fixed cell, unfinished, 2 runs (39 atoms, 32 k-points, spin-polarised, cell with vacuum): 5.0 h each on 32 vCPUs (AMD EPYC).", "r²SCAN relaxation in a fixed cell, out of memory, 2 runs (78 atoms, 16 k-points, spin-polarised, cell with vacuum): 3 to 5 s each on 32 vCPUs (AMD EPYC).", "Together these used 692 vCPU-hours."]}}